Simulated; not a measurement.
{"formula": "MgZn2S3", "space_group": "Imm2", "property": "second-order optical susceptibility", "method": {"name": "r²SCAN perturbation theory to third order, for the electrons at low frequency with the ions held", "program": "The DFT code, with our own scripts for the figures over directions", "known_error": "In our tests on 17 crystals with gaps over 1.5 eV in r²SCAN, a main entry was typically 15% from the one measured with infrared light and at worst 3 times it, in NaNO₂, and small entries were far rougher."}, "notes": ["The response has local fields but no excitons, and keeps r²SCAN's own gap, which is about 3.1 eV on its k-mesh, though a mesh can miss the band edges.", "d is half of χ⁽²⁾, in Voigt's notation with x, y and z along a, b and c. Symmetry, and Kleinman's at low frequency, gives the entries that aren't listed, and all change sign in the inverted crystal.", "A powder's d is Kurtz and Perry's root mean square over orientations, which ignores phase matching. The largest d is a size, without its sign.", "Miller's ratio is the powder's d over the cube of the mean linear susceptibility.", "A direction in square brackets is a lattice vector's.", "The remaining notes are on the crystal's structure and ground state.", "The gap in r²SCAN is typically 20 to 30% too narrow, by our tests."], "values": {"powder_d_pm_per_V": 5.05, "largest_d_with_pump_and_harmonic_polarised_alike_pm_per_V": 7.21, "light_polarised_for_that_d": "along [201]", "d_pm_per_V": {"d31": -6.16, "d32": 5.76, "d33": -0.47}, "refractive_indices_for_light_polarised": {"along a": 2.201, "along b": 2.188, "along c": 2.182}, "miller_ratio_pm_per_V": 0.092}, "structure": {"cell": {"a": 3.869, "b": 11.63, "c": 5.489}, "sites": [["Mg", "2a", 0, 0, 0], ["Zn", "4d", 0, 0.3315, 0.001], ["S", "2b", 0, 0.5, 0.2335], ["S", "4d", 0, 0.1716, 0.2585]], "relaxed_in": "r²SCAN", "starting_structure": "a calculated one from the Alexandria database"}, "ground_state": {"method": "r²SCAN", "program": "dft", "energy_above_hull_meV_per_atom": 21, "magnetic_order": "none"}, "run_times": {"this_property": ["r²SCAN DFPT Raman tensors and χ⁽²⁾ with their ground state (6 atoms, 4×4×4 k-mesh, 9×9×9 k-mesh for the density and further k-points of its own for the field's response): 78 s on 16 vCPUs (AMD EPYC)."]}}